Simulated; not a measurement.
{"title": "Al dissolved in NiSi₂", "series": ["Al in silicides, between the sites", "Al in silicides, on a metal's site", "Al in silicides, on a non-metal's site", "Guests in NiSi₂, between the sites", "Guests in NiSi₂, on the Ni site", "Guests in NiSi₂, on the Si site"], "method": "Plane-wave PAW DFT in our DFT code, in a neutral periodic cell of the ideal crystal, of fixed size, at 0 K, with no zero-point energy or spin–orbit coupling. The learned potential PET-MAD-S 1.6 proposed starting structures, and gives none of the values. r²SCAN relaxed them with quicker settings: a 2×2×2 k-mesh, a smearing of 0.2 eV, coarser grids, larger cores for a host's late metals, and plane waves that fade out around 390 eV. r²SCAN's energies are single points at those structures, on a 5×5×5 mesh (interpolated from a coarser one) with that cutoff at 510 eV and a search for lower electronic and magnetic states, and are extrapolated from a smearing of 0.1 eV to none. PBEsol, RPBE and optB86b-vdW gave single points on the coarse mesh, with spin only where r²SCAN has moments and with those structures stretched to each one's own lattice, and take r²SCAN's correction for the mesh.", "definitions": "A solution energy is that of putting one guest atom in the crystal, and is positive where that costs energy. The guest comes from face-centred cubic Al. A removed host atom goes to a reservoir at either of two limits. Each is where the host meets that pure element (face-centred cubic Ni; diamond-cubic Si) or, if that comes first, where the other element's vacancies cost nothing. Each method has its own limits, which are named as in r²SCAN. These are outer bounds, which ignore antisites, the host's other compounds and any that the guest would form. A relaxation volume is by how much the defect would swell a free crystal, from the cell's pressure. The strain energy is roughly what that swelling would take off the solution energy, and hasn't been taken off. A route's highest saddle includes the making of any vacancy, and so is its activation energy in equilibrium, along its easiest direction. Routes and sites that aren't listed aren't compared, and may be lower.", "known_errors": "These solution energies haven't been checked against measurements. Interstitials' barriers in compounds haven't been checked against measurements. In compounds, activation energies were on average 51% off the measured ones, and 9 of 10 were too high. That misses our mark for the values. In tests, a final mesh 1.6 times as dense moved 9 solution energies by 0.03 eV on average (0.9% of their size, and 0.06 eV at most). Cells of twice the size moved 15 solution energies by 0.05 eV on average (1.4% of their size, and 0.19 eV at most). VASP in our DFT code's place moved 9 solution energies by 0.01 eV on average (0.3% of their size, and 0.03 eV at most).", "doubts": ["Some of these results are doubtful; see the notes after them."], "host": {"name": "NiSi₂", "structure": "fluorite", "space_group": "Fm-3m (225)", "r²SCAN lattice constants, Å": [5.386, 5.386, 5.386], "r²SCAN bulk modulus, GPa": 161, "supercell": "192 sites, at least 15.23 Å from their images", "formation energy, eV per atom": {"r²SCAN": -0.35, "PBEsol": -0.45, "RPBE": -0.31, "optB86b-vdW": -0.33}, "r²SCAN mean Bader charges, e": {"Ni": -0.97, "Si": 0.49}, "r²SCAN chemical potentials, in eV from the pure elements'": {"Ni-rich (where Si vacancies cost nothing)": {"Ni": -0.71, "Si": -0.17}, "Si-rich": {"Ni": -1.05, "Si": 0.0}}}, "sites": {"on the Ni site": {"solution energy, eV": {"against pure Ni": {"r²SCAN": 3.11, "PBEsol": 3.0, "RPBE": 2.6, "optB86b-vdW": 2.65}, "Ni-rich (where Si vacancies cost nothing)": {"r²SCAN": 2.4, "PBEsol": 3.0, "RPBE": 2.6, "optB86b-vdW": 2.65}, "Si-rich": {"r²SCAN": 2.06, "PBEsol": 1.65, "RPBE": 1.66, "optB86b-vdW": 1.67}}, "agreement": "r²SCAN, PBEsol, RPBE and optB86b-vdW put its value against pure Ni from 2.60 to 3.11 eV, a spread of 16% of r²SCAN's value.", "in r²SCAN": {"guest's nearest atoms' distances, Å": {"Si": [2.47, 2.47, 2.47, 2.47, 2.47, 2.47, 2.47, 2.47]}, "guest's Bader charge, e": 2.19, "guest's Bader volume, Å³": 4.4, "guest's moment, μB": 0.0, "relaxation volume, Å³": 13.0, "those distances in the perfect crystal, Å": {"Si": [2.33, 2.33, 2.33, 2.33, 2.33, 2.33, 2.33, 2.33]}, "guest's distance from the site, Å": 0.0, "largest move of a host atom, Å": 0.14, "strain energy of the fixed cell, eV": 0.03, "atoms around the guest (x y z from it, Å)": "Si -1.42 -1.42 -1.42; Si 1.42 1.42 1.42; Si -1.42 -1.42 1.42; Si 1.43 -1.42 1.42; Si -1.42 1.43 1.42; Si 1.42 -1.42 -1.43; Si 1.42 1.43 -1.42; Si -1.42 1.42 -1.43"}}, "on the Si site": {"solution energy, eV": {"against pure Si": {"r²SCAN": -0.93, "PBEsol": -0.62, "RPBE": -0.73, "optB86b-vdW": -0.79}, "Ni-rich (where Si vacancies cost nothing)": {"r²SCAN": -1.1, "PBEsol": -1.29, "RPBE": -1.2, "optB86b-vdW": -1.29}, "Si-rich": {"r²SCAN": -0.93, "PBEsol": -0.62, "RPBE": -0.73, "optB86b-vdW": -0.79}}, "agreement": "r²SCAN, PBEsol, RPBE and optB86b-vdW put its value against pure Si from -0.93 to -0.62 eV, a spread of 33% of r²SCAN's value.", "in r²SCAN": {"guest's nearest atoms' distances, Å": {"Ni": [2.39, 2.39, 2.39, 2.39], "Si": [2.68, 2.68, 2.68, 2.68, 2.68, 2.68]}, "guest's Bader charge, e": 2.2, "guest's Bader volume, Å³": 4.9, "guest's moment, μB": 0.0, "relaxation volume, Å³": 0.2, "those distances in the perfect crystal, Å": {"Ni": [2.33, 2.33, 2.33, 2.33], "Si": [2.69, 2.69, 2.69, 2.69, 2.69, 2.69]}, "guest's distance from the site, Å": 0.0, "largest move of a host atom, Å": 0.06, "strain energy of the fixed cell, eV": 0.0, "atoms around the guest (x y z from it, Å)": "Ni -1.38 1.38 1.38; Ni -1.38 -1.38 -1.38; Ni 1.38 1.38 -1.38; Ni 1.38 -1.38 1.38; Si 0.00 -2.68 0.00; Si -2.68 0.00 0.00; Si 0.00 0.00 -2.68; Si 0.00 0.00 2.68; Si 2.68 0.00 0.00; Si 0.00 2.68 0.00"}}, "added, as an interstitial": {"solution energy, eV": {"r²SCAN": 3.67, "PBEsol": 3.17, "RPBE": 2.88, "optB86b-vdW": 3.04}, "agreement": "r²SCAN, PBEsol, RPBE and optB86b-vdW put it from 2.88 to 3.67 eV, a spread of 22% of r²SCAN's value.", "in r²SCAN": {"form": "The guest is on a site of Si, 0.05 Å from its centre. An atom of Si (2.6 Å from the guest) lies off the sites, 2.24 Å from an atom of Si.", "guest's nearest atoms' distances, Å": {"Ni": [2.37, 2.44, 2.44, 2.45], "Si": [2.57, 2.62, 2.68, 2.68, 2.7, 2.76, 2.76]}, "guest's Bader charge, e": 2.19, "guest's Bader volume, Å³": 4.8, "guest's moment, μB": 0.0, "relaxation volume, Å³": 19.0, "atoms around the guest (x y z from it, Å)": "Ni -1.41 -1.35 -1.35; Ni 1.36 1.40 -1.46; Ni 1.36 -1.46 1.40; Ni -1.40 1.42 1.42; Si 1.06 1.66 1.66; Si 2.62 0.08 0.08; Si -0.02 -2.68 0.01; Si -0.02 0.01 -2.68; Si -2.70 0.04 0.04; Si -0.08 -0.16 2.75; Si -0.08 2.75 -0.16", "strain energy of the fixed cell, eV": 0.07}}}, "compared": {"Ni-rich (where Si vacancies cost nothing)": {"lowest of these sites": {"r²SCAN": "Si site", "PBEsol": "Si site", "RPBE": "Si site", "optB86b-vdW": "Si site"}, "each route's highest saddle over the guest on its lowest site, eV": {"as an interstitial": {"r²SCAN": 6.3, "PBEsol": 5.83, "RPBE": 5.41, "optB86b-vdW": 5.69}, "by Si vacancies": {"r²SCAN": 1.48, "PBEsol": 1.38, "RPBE": 1.43, "optB86b-vdW": 1.36}}, "lowest of these routes": {"r²SCAN": "by Si vacancies", "PBEsol": "by Si vacancies", "RPBE": "by Si vacancies", "optB86b-vdW": "by Si vacancies"}}, "Si-rich": {"lowest of these sites": {"r²SCAN": "Si site", "PBEsol": "Si site", "RPBE": "Si site", "optB86b-vdW": "Si site"}, "each route's highest saddle over the guest on its lowest site, eV": {"as an interstitial": {"r²SCAN": 6.13, "PBEsol": 5.15, "RPBE": 4.94, "optB86b-vdW": 5.19}, "by Si vacancies": {"r²SCAN": 1.65, "PBEsol": 2.06, "RPBE": 1.9, "optB86b-vdW": 1.85}}, "lowest of these routes": {"r²SCAN": "by Si vacancies", "PBEsol": "by Si vacancies", "RPBE": "by Si vacancies", "optB86b-vdW": "by Si vacancies"}}}, "notes_on_the_results": {"doubts": ["The route by Si vacancies has doubts, which its own record lists."]}, "run_times": ["r²SCAN relaxation of the perfect supercell, in our DFT code (192 atoms): 103 s on 16 vCPUs (AMD EPYC).", "r²SCAN single points at the full cutoff, on the fine mesh with a search for lower electronic states, and on the coarse mesh, in our DFT code, 6 runs (192 to 193 atoms): 66 to 92 s each on one H100.", "single points in PBEsol, RPBE, optB86b-vdW, in our DFT code, 4 runs (192 to 193 atoms): 13 to 31 s each on one H100.", "relaxations of a reference crystal or molecule in each functional, in our DFT code, 8 runs (1 to 8 atoms): 6 to 23 s each on 8 vCPUs (AMD EPYC, Intel Xeon).", "a search for single sites' forms with the learned potential PET-MAD-S 1.6, which only proposes structures, 2 runs (192 atoms): 167 to 201 s each on 8 vCPUs (AMD EPYC).", "r²SCAN relaxations of one site, in our DFT code, 2 runs (192 atoms): 117 to 162 s each on 8 vCPUs (AMD EPYC 9755).", "a search for forms and paths with the learned potential PET-MAD-S 1.6, which only proposes structures, 2 runs (193 atoms): 1,844 to 1,948 s each on 16 vCPUs (AMD EPYC, Intel Xeon).", "a stretch of the search for the lowest path, which is many r²SCAN relaxations and elastic bands, in our DFT code (193 atoms): 453 s on one H100."]}